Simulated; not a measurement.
{"material": "amorphous Y₄₃Si₃₈Al₁₉ oxynitride with 10% N", "family": "silicate, aluminate and oxynitride glasses", "design": {"Al": 19, "Mg": 0, "Sr": 0, "La": 0, "Y": 43, "Sc": 0, "Ta": 0, "Ti": 0, "nitrogen": 10}, "nominal_atomic_percent": {"Y": 16.48, "Si": 14.56, "Al": 7.28, "O": 55.51, "N": 6.17}, "method": "A learned potential (a NEP fitted to r²SCAN) cooled 16 melts of about 399 atoms from 3696 K at 7 K/ps in LAMMPS. Anions were kept from pairing in the melts, and any percentage of N in the name is of the anions. The densities and neighbours are the potential's, at 300 K, over the 16 that stayed amorphous. The mean coordination counts the anions around a cation, which lie within 2.4 Å of Al, 2.1 Å of Si and 3 Å of Y, or 0.1 Å more for nitrogen. The neighbours are counted in the same way. The rest are means over small cells, which the potential quenched faster. r²SCAN in the DFT code relaxed the atoms without spin, in a cell whose volume the potential had set, and HSE06 was run on the result. A gap lies between a cell's highest filled and lowest empty levels at Γ, so tail and defect states count. The formation energy is from the elements' crystals and O₂ and N₂ molecules, with no correction. The quench is many orders of magnitude faster than any real melt's, and the glass has no hydrogen or pores, so a deposited film may be denser or lighter. This composition may crystallise, unmix or lose nitrogen when it is really melted.", "check_against_measurements": {"summary": "This method's density was compared with 56 measurements on bulk silicate, aluminate and oxynitride glasses, of which 23 were new after the potential's last refit. It was 4% low on average and 11% low at worst, in the only glass with Ta, and a change between two glasses was off by 3.7% (root mean square). Only one glass had Ti, and every one with nitrogen also had Mg, Sr, Sc, Y or La. The number density is the same quantity over the known mean mass, so it has the same errors. No deposited film was compared, and nor was any gap, formation energy or coordination number.", "properties": {"density": {"bar": "met", "least_change_taken_as_resolved": "8%"}, "number density": {"bar": "met", "least_change_taken_as_resolved": "8%"}}}, "density_g_per_cm3": {"mean": 3.853, "standard_error": 0.011}, "atoms_per_nm3": {"mean": 76.198, "standard_error": 0.229}, "mean_coordination": {"mean": 5.182, "standard_error": 0.015}, "formation_energy_ev_per_atom": {"mean": -3.143, "standard_error": 0.008}, "r2scan_gap_ev": {"mean": 4.11, "standard_error": 0.078}, "hse06_gap_ev": {"mean": 5.014, "standard_error": 0.082}, "each_glass_density_g_per_cm3": [3.866, 3.877, 3.898, 3.867, 3.868, 3.796, 3.896, 3.78, 3.805, 3.816, 3.914, 3.862, 3.856, 3.879, 3.891, 3.777], "neighbours": {"Al": {"O": {"number": 3.817, "distance_angstrom": 1.803}, "N": {"number": 0.429, "distance_angstrom": 1.874}}, "Si": {"O": {"number": 3.232, "distance_angstrom": 1.644}, "N": {"number": 0.772, "distance_angstrom": 1.711}}, "Y": {"O": {"number": 6.128, "distance_angstrom": 2.375}, "N": {"number": 0.507, "distance_angstrom": 2.523}}}, "small_cells": {"asked": 6, "relaxed": 6, "with_hse06": 6, "whose_relaxation_ended_early": 0, "with_crystalline_order": 0}, "run_times": ["a learned potential's quench at 7 K/ps in LAMMPS, 4 melts to a run, 4 runs (397 to 402 atoms): 4,214 to 4,587 s each on 4 vCPUs (AMD EPYC).", "a learned potential's quench of 6 small cells in LAMMPS (81 atoms): 195 s on 4 vCPUs (AMD EPYC).", "r²SCAN relaxation, 6 runs (78 to 81 atoms): 33 to 79 s each on 16 vCPUs (Intel Xeon).", "r²SCAN single point, 6 runs (78 to 81 atoms): 9 to 16 s each on 16 vCPUs (Intel Xeon).", "HSE06 single point, 6 runs (78 to 81 atoms): 19 to 38 s each on 16 vCPUs (Intel Xeon)."]}